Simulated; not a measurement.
{"formula": "Sc8Fe2Ga", "space_group": "C2/m", "property": "magnetic ground state among collinear orders", "method": {"name": "r²SCAN", "program": "dft", "known_error": "On metals of V to Ni other than oxides and halides in our tests, it told rightly whether a magnet has a net moment or is an antiferromagnet in 82 of 96, made strong magnets' net moments 14% too large on average, and gave moments to 13 of 22 that have no magnetic order. Its competing phases and elements may have used any of our builds. Put on one zero, their energies agreed within 0.13 meV per atom in nine of ten, but about one magnetic run in fifty ended in another state."}, "notes": ["The moments are spins alone, and a site's is that within a sphere whose radius is about 0.4 of its atom's shortest bond.", "A label such as Sc2 counts that element's sites, in the structure's order.", "r²SCAN puts the magnetic metals Cr, Fe and Co too low in energy beside many of their compounds, so one that has been made can seem unstable, most of all where that element is among its competing phases.", "Plain r²SCAN's moments in the antiferromagnetic metals that we tested were about right where the measured ones are large, but 1 to 2 μB too high where those are about 2 μB or less. Plain r²SCAN also gives moments, small or large, to many metals that have no magnetic order."], "caution": "Some of these results are doubtful; see the notes after them.", "structure": {"cell": {"a": 8.138, "b": 12.235, "c": 4.861, "beta": 105.71}, "sites": [["Sc", "4g", 0, 0.2384, 0], ["Sc", "4i", 0.3786, 0, 0.1923], ["Sc", "8j", 0.1983, 0.1335, 0.5871], ["Fe", "4h", 0, 0.3155, 0.5], ["Ga", "2a", 0, 0, 0]], "relaxed_in": "r²SCAN", "starting_structure": "a calculated one from the Alexandria database"}, "values": {"magnetic_order": "antiferromagnetic", "kind_of_order_is_decided_in_this_method": true, "net_moment_μB_per_formula_unit": 0.0, "site_moments_μB": {"Sc2": [0.29, -0.29], "Sc3": [0.28, -0.28], "Fe": [1.88, -1.88]}, "list_of_orders": [{"order": "the ground state's order (spins opposed in none of the Fe–Fe pairs at 4.38 Å, none at 4.49 Å and all at 4.86 Å)", "energy_meV_per_magnetic_atom": -8.0}, {"order": "parallel spins on Fe", "energy_meV_per_magnetic_atom": 0}, {"order": "spins opposed in all of the Fe–Fe pairs at 4.38 Å, none at 4.49 Å and none at 4.86 Å", "energy_meV_per_magnetic_atom": 4.6}, {"order": "spins opposed in all of the Fe–Fe pairs at 4.38 Å, none at 4.49 Å and all at 4.86 Å", "energy_meV_per_magnetic_atom": 8.8}]}, "ground_state": {"method": "r²SCAN", "program": "dft", "energy_above_hull_meV_per_atom": 146}, "notes_on_the_results": {"notes": ["By their coarse meshes of k-points, the list's energies can be several meV off.", "Spins are parallel out to 4.51 Å, and opposed in all of the Fe–Fe pairs at 4.86 Å and in all at 5.66 Å. The spins form alternating (001) layers, 4.7 Å apart.", "This is the lowest state found from 20 collinear starts. The list's distances and energies, per Fe, are from rougher runs with fewer k-points, on the structure relaxed from parallel spins. With the two compared states relaxed and with the full k-points, this state lies 12.4 meV per Fe below the state whose large Fe spins are parallel. The list leaves out further states, from +10.1 up."]}}